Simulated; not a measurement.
{"title": "H₂O breaking the last Ge–Ge back bond of (*Ge)GeH(OH)₂, on Ge(111), with one H on each top Ge atom", "sort": "cleavage of the last back bond", "process": "chemical etching, by neutral molecules or atoms in a vacuum, with no ions, light or solvent", "equation": "(*Ge)GeH(OH)₂ + H₂O(g) → *GeH + GeH(OH)₃(g)", "notation": "A star marks an atom that is bound to the rest of the solid, a dot a dangling bond, and (g) one molecule or atom in the gas.", "surface": "Ge(111), with one H on each top Ge atom. In place of one H, a further Ge atom with H, OH and OH was bound to the surface.", "molecules": ["H₂O, water"], "series": [{"series": "A molecule breaks one of a surface atom's bonds (the proton's relay: none; the surface: Ge(111), with one H on each top Ge atom; the site: 1; the bond: to *Ge (a back bond); the atom's end groups: H(OH)₂; the atom's bonds to the solid: 1; the added atom: Ge)", "what_changes": "the etchant", "here": "H₂O"}, {"series": "A molecule breaks one of a surface atom's bonds (the etchant: H₂O; the proton's relay: none; the surface: Ge(111), with one H on each top Ge atom; the site: 1; the bond: to *Ge (a back bond); the atom's bonds to the solid: 1; the added atom: Ge)", "what_changes": "the atom's end groups", "here": "H(OH)₂"}], "method": {"slab": "The slab was cut from the bulk crystal, with 3 bilayers and an H-capped back. The lowest bilayer and its H are held. For this record DFT relaxed all but the 27 held atoms of the slab's 77 (Ge₅₅H₂₀O₂), in a periodic cell of 12.00 by 12.00 Å at 120° (1.25 nm²) that is 27.5 Å high. The cell's sides and the held atoms' places were set beforehand, with our DFT code, another plane-wave PAW code.", "dft": "Plane-wave PAW DFT in VASP 6.6.1, with a cutoff of 500 eV, a 2×2 mesh of k-points shifted from Γ by 0.5 and 0.5 of a step, Gaussian smearing of 0.01 eV and a dipole correction. Each gas is one molecule in a box, at the same cutoff. The PAW datasets are VASP's Ge_GW, Ge_d, H_GW and O_GW_new, whose projectors are applied in real space on slabs. Of an element's two, the one with the d shell as valence is for its atoms in the bonds that the search named, those that leave, those bound to N, O or F before the step, and a gas's. Structures were converged on r²SCAN+rVV10's own forces, to 0.045 eV/Å unless a doubt says otherwise, by our optimiser, in which a learned potential only chooses the next point. Each energy is then a single point from a fresh start, with its total moment held at a whole number. Where a closed shell on a slab had orbitals that polarise easily, or a narrow gap, a start with opposed moments was tried too, and a triplet if that won, if the gap was narrow or, in r²SCAN+rVV10, if one atom had filled and empty levels close together. A molecule with a small gap was tried at other total moments. Other methods began from r²SCAN+rVV10's moments, and on a slab kept an open shell's total. The lowest state is given, and that search can miss a lower one. The values in HSE06-D3(BJ), rev-vdW-DF2 and RPBE are such single points on r²SCAN+rVV10's structures, and not those methods' own minima or saddles. RPBE has no dispersion term, so can put a state that dispersion binds, as it does a large adsorbed molecule, far too high. Short launches in RPBE start each run, seed its spins, and print the charges of r²SCAN+rVV10's orbitals, which they then hold still. Their energies and forces, of which VASP can warn, aren't used. HSE06's exact exchange is on VASP's coarser grid (PRECFOCK = Fast), which by an estimate puts about 1% of such cases off by 0.02 to 0.05 eV, or over 10% of a small value.", "search": "Paths were searched with the potential PET-MAD (PET-MAD-S 1.6, learned from r²SCAN without spin), with D3(BJ) added. From 1 choice of reacting atoms it relaxed 112 poses with the bonds half made, tried to climb from 16 of them to saddles, and drove the bonds from 10 other starts, and found 18 paths, repeats included. 4 of the lowest paths were then tried in DFT. The record gives one that runs downhill from the gas if there is one, and otherwise the lowest, preferring those without side reactions. Each saddle has a negative curvature in DFT, and was followed down on both sides. A lower path, or another reaction altogether, may exist. Any barrier between the gas and the path's start wasn't searched for in DFT. Beside those counts, a second search from 38 new starts, with another learned potential, offered DFT two further paths. The lowest product was also sought by a second search, from new starts.", "clusters": "A value “on a cluster” is the slab's in HSE06-D3(BJ), plus the named method's less HSE06-D3(BJ)'s on H14Ge5O3, which is cut from each structure around the reacting atoms, with H on its 9 cut bonds. A gas is its own cluster. Those runs are PySCF's, all-electron and scalar-relativistic (X2C), with density fitting and no counterpoise correction. The functionals are in x2c-TZVPPall with added diffuse functions, and the VV10 and rVV10 terms are evaluated on densities that were converged without them. Whatever the cluster leaves out, such as most of a molecule's binding by dispersion, stays the hybrid's. As a test of the cut, the change from r²SCAN+rVV10 to HSE06-D3(BJ) in the barrier differs by 0.00 eV between cluster and slab, or 0% of that value. In six steps of deposition, ωB97M-V's values on a cluster lay a mean 0.07 eV (6%) from its values on the whole slab in our DFT code, mostly binding more, and 0.19 eV (25%) for one adsorption.", "zero_point_terms": "They are harmonic, from the vibrations of 13 atoms at and around the reacting bonds, with all the others held. DFT's are from central differences of 0.03 Å, which soften the turning of an X–H, so that a free H₂'s or HF's reads up to about 200i cm⁻¹. "}, "known_errors": ["Where 17 saddles from the same search were set against experiments, mostly for small molecules on silicon and metals, r²SCAN+rVV10's energy from the gas was off by 0.38 eV on average (70% of their mean size), and too low in 16. Against seven measured activation energies of eliminations from silanes, halodisilanes and germanes in the gas, r²SCAN+rVV10 with zero-point terms was off by 0.18 eV on average (8%), and missed our mark on the changes between like reactions (0.28 eV off, or about 100% of their mean size). On those molecules ωB97M-V (7%) and CCSD(T) (5%) met our marks. The highest step of one atom's removal didn't predict the measured activation energies of eight whole etches of Si and SiO₂, and missed our mark. Three of those, all by halogens or their atoms, had a stage for which no path to a stable product was found, and the other five were off by 0.8 eV on average (about 80%). These checks, and any counts of repeated searches, are from calculations in our DFT code, another code. The quickest 26 of 28 steps that were searched afresh in both codes had the same sort of outcome, though in one a search found only a part of the path. Their r²SCAN+rVV10 barriers and other energies differed by a mean 0.018 eV (under 2%), and by at most 0.05 eV but for two reaction energies (0.13 and 0.28 eV), whose searches probably found different products. The other 2 weren't compared.", "In a random 44 steps with a whole barrier, a harder search from another seed moved that by a mean 0.04 eV (3%), and lowered no highest saddle by over 0.05 eV, but in two it found only a barrier 0.3 or 0.5 eV (5 or 48%) higher. Of eight with a partial or stray path, it lowered one by 1.05 eV (75% of those barriers' mean). Of 11 with no barrier, it gave a saddle in one. ", "Energies are electronic ones, extrapolated to no smearing, with no zero-point, thermal or entropy terms and no spin–orbit coupling. They hold for this slab and coverage, and the slab's size wasn't varied for this case."], "reacting_bonds": {"mechanism_searched": "The reacting Ge atom gains OH, and the Ge atom from which it parts gains H.", "site_and_mechanism": "directly", "bonds_to_form": ["Ge72–O78", "Ge46–H79"], "bonds_to_break": ["O78–H79", "Ge72–Ge46"]}, "outcome": "One saddle was found on the path.", "values": [{"quantity": "barrier", "definition": "The energy of the saddle less that of the adsorbed complex. The path itself starts 0.14 eV above the latter, and no barrier between those two was calculated.", "eV": {"r²SCAN+rVV10": 1.63, "HSE06-D3(BJ)": 1.68, "rev-vdW-DF2": 1.54, "RPBE": 1.54, "ωB97M-V on a cluster": 1.73}, "agreement": "The slab's 3 methods with dispersion span 0.14 eV, or 9% of r²SCAN+rVV10's value.", "zero_point_term_to_add_eV": {"r²SCAN+rVV10": -0.06}}, {"quantity": "saddle's energy from the gas", "definition": "The energy of the saddle less that of the reactants apart. It's negative where the saddle lies below the gas's level.", "eV": {"r²SCAN+rVV10": 1.16, "HSE06-D3(BJ)": 1.26, "rev-vdW-DF2": 1.12, "RPBE": 1.39, "ωB97M-V on a cluster": 1.34}, "agreement": "The slab's 3 methods with dispersion agree on the sign, and span 0.14 eV, or 12% of r²SCAN+rVV10's value. RPBE, without dispersion, has the same sign as r²SCAN+rVV10.", "zero_point_term_to_add_eV": {"r²SCAN+rVV10": 0.04}}, {"quantity": "reverse barrier", "definition": "The energy of the saddle less that of the path's end.", "eV": {"r²SCAN+rVV10": 1.11, "HSE06-D3(BJ)": 1.1, "rev-vdW-DF2": 0.98, "RPBE": 1.22, "ωB97M-V on a cluster": 1.29}, "agreement": "The slab's 3 methods with dispersion span 0.13 eV, or 12% of r²SCAN+rVV10's value.", "zero_point_term_to_add_eV": {"r²SCAN+rVV10": 0.07}}, {"quantity": "adsorption energy", "definition": "The energy of the adsorbed complex less that of the reactants apart. It's negative where the gas binds, before it reacts. Only places near the reacting sites were searched.", "eV": {"r²SCAN+rVV10": -0.47, "HSE06-D3(BJ)": -0.42, "rev-vdW-DF2": -0.42, "RPBE": -0.15, "ωB97M-V on a cluster": -0.39}, "agreement": "The slab's 3 methods with dispersion agree on the sign, and span 0.05 eV, or 11% of r²SCAN+rVV10's value. RPBE, without dispersion, has the same sign as r²SCAN+rVV10.", "zero_point_term_to_add_eV": {"r²SCAN+rVV10": 0.1}}, {"quantity": "reaction energy", "definition": "The energy of the products apart less that of the reactants apart. It's negative where the step releases energy. The surface after was relaxed from this path's end, and may not be in its lowest form.", "eV": {"r²SCAN+rVV10": 0.27, "HSE06-D3(BJ)": 0.46, "rev-vdW-DF2": 0.34, "RPBE": 0.0, "ωB97M-V on a cluster": 0.32}, "agreement": "The slab's 3 methods with dispersion agree on the sign, and span 0.19 eV, or 70% of r²SCAN+rVV10's value.", "zero_point_term_to_add_eV": {"r²SCAN+rVV10": -0.04}}, {"quantity": "reaction energy before anything leaves", "definition": "The energy of the path's end less that of the reactants apart.", "eV": {"r²SCAN+rVV10": 0.05, "HSE06-D3(BJ)": 0.16, "rev-vdW-DF2": 0.14, "RPBE": 0.17, "ωB97M-V on a cluster": 0.05}, "agreement": "The slab's 3 methods with dispersion agree on the sign, and span 0.11 eV. RPBE, without dispersion, has the same sign as r²SCAN+rVV10.", "zero_point_term_to_add_eV": {"r²SCAN+rVV10": -0.03}}, {"quantity": "desorption energy of what leaves", "definition": "The energy of the products apart less that of the path's end. It includes the surface's relaxation afterwards, and no barrier to it was searched for.", "eV": {"r²SCAN+rVV10": 0.23, "HSE06-D3(BJ)": 0.3, "rev-vdW-DF2": 0.2, "RPBE": -0.16, "ωB97M-V on a cluster": 0.27}, "agreement": "The slab's 3 methods with dispersion agree on the sign, and span 0.10 eV, or 43% of r²SCAN+rVV10's value. RPBE, without dispersion, has the opposite sign to r²SCAN+rVV10.", "zero_point_term_to_add_eV": {"r²SCAN+rVV10": -0.01}}], "rate_constants": {"about": "log₁₀ of rates in s⁻¹ over one saddle at one site, by harmonic transition-state theory. Each takes its method's energies, and r²SCAN+rVV10's quantum vibrations of the atoms that the zero-point terms cover, with those under 50 cm⁻¹ raised to that. The spread is that of the methods with dispersion. It isn't the whole error, since tunnelling, other paths, anharmonic motion and the other atoms' entropy are left out. None is given where a barrier is too low for the theory, or from a molecule that the method binds by under 3kT. They haven't been checked against measurements, and aren't rates of growth or etching.", "tables": [{"of": "From the gas over the saddle. It's for a free site and an ideal gas at 1 Torr, and holds while adsorbed molecules mostly desorb again. None is given where they would mostly fill the site.", "rates": [{"celsius": 25, "log10_per_second": {"r²SCAN+rVV10": -17.4, "HSE06-D3(BJ)": -19.2, "rev-vdW-DF2": -16.9, "RPBE": -21.3, "ωB97M-V on a cluster": -20.5}, "spread_in_decades": 3.6}, {"celsius": 250, "log10_per_second": {"r²SCAN+rVV10": -8.9, "HSE06-D3(BJ)": -9.9, "rev-vdW-DF2": -8.6, "RPBE": -11.1, "ωB97M-V on a cluster": -10.6}, "spread_in_decades": 2.0}, {"celsius": 600, "log10_per_second": {"r²SCAN+rVV10": -4.3, "HSE06-D3(BJ)": -4.8, "rev-vdW-DF2": -4.1, "RPBE": -5.6, "ωB97M-V on a cluster": -5.3}, "spread_in_decades": 1.2}]}, {"of": "From the adsorbed complex over the saddle. The molecule can desorb instead, so this doesn't rank gases by how readily they react.", "rates": [{"celsius": 25, "log10_per_second": {"r²SCAN+rVV10": -13.9, "HSE06-D3(BJ)": -14.7, "rev-vdW-DF2": -12.4, "RPBE": null, "ωB97M-V on a cluster": -15.5}, "spread_in_decades": 3.1}, {"celsius": 250, "log10_per_second": {"r²SCAN+rVV10": -2.5, "HSE06-D3(BJ)": -3.0, "rev-vdW-DF2": -1.7, "RPBE": null, "ωB97M-V on a cluster": -3.5}, "spread_in_decades": 1.8}, {"celsius": 600, "log10_per_second": {"r²SCAN+rVV10": 3.5, "HSE06-D3(BJ)": 3.2, "rev-vdW-DF2": 4.0, "RPBE": null, "ωB97M-V on a cluster": 3.0}, "spread_in_decades": 1.0}]}, {"of": "Backwards from the path's end over the saddle. The molecule can desorb instead, so this doesn't rank gases by how readily they react.", "rates": [{"celsius": 25, "log10_per_second": {"r²SCAN+rVV10": -8.5, "HSE06-D3(BJ)": -8.3, "rev-vdW-DF2": -6.3, "RPBE": null, "ωB97M-V on a cluster": -11.5}, "spread_in_decades": 5.2}, {"celsius": 250, "log10_per_second": {"r²SCAN+rVV10": 0.0, "HSE06-D3(BJ)": 0.0, "rev-vdW-DF2": 1.2, "RPBE": null, "ωB97M-V on a cluster": -1.8}, "spread_in_decades": 3.0}, {"celsius": 600, "log10_per_second": {"r²SCAN+rVV10": null, "HSE06-D3(BJ)": 4.4, "rev-vdW-DF2": null, "RPBE": null, "ωB97M-V on a cluster": 3.4}}]}]}, "notes": ["A separate search over sites and conformers found no product of this equation alone that lies more than 0.05 eV below this path's."], "states": {"about": "All of these are r²SCAN+rVV10's, unless a key names another method. An atom's number is its place in the cell, and a bonded neighbour is any atom within about 1.3 times the sum of the covalent radii, which at a saddle can be a mere contact. Energies count from the surface before the step, with any arriving gas far away. An imaginary wavenumber is from DFT's curvature along a direction that the optimiser's model gave, so its size is roughly a lower limit. Stiff vibrations are the harmonic ones above 1300 cm⁻¹, of the atoms around the reacting bonds alone. A slab's gap and edges are those of the whole thin slab at its k-points, surface states and underside included, so they aren't the material's own. Those points omit Γ, so they can overstate even the slab's gap, and serve only to compare states. Where a molecule has no bound empty level, its LUMO is a state of its box. The dipole is the whole cell's, and is positive where its positive end is on top. Bader's charges are left out where their basins were doubtful, and on a slab with covalent bonds between like atoms, where their signs can mislead. Hirshfeld's are on another scale, and are usually several times smaller. ", "in_order": [{"state": "the surface before the step", "is": "a minimum", "lengths_Å": {"Ge72–Ge46": 2.42}, "stiff_vibrations_per_cm": [2099, 3738, 3793], "bonded_neighbours_Å": {"Ge46": "Ge72 2.42, Ge37 2.44, Ge39 2.44, Ge40 2.44", "Ge72": "H73 1.53, O76 1.79, O74 1.79, Ge46 2.42"}, "hirshfeld_charges_e": {"Ge46": 0.0, "Ge72": 0.38}, "gap_eV": {"r²SCAN+rVV10": 1.49, "HSE06-D3(BJ)": 1.82}, "band_edges_from_the_vacuum_eV": {"r²SCAN+rVV10": {"highest_filled": -4.74, "lowest_empty": -3.25}, "HSE06-D3(BJ)": {"highest_filled": -4.92, "lowest_empty": -3.1}}, "dipole_e_Å": -0.03}, {"state": "the arriving gas", "is": "a molecule of H₂O", "lengths_Å": {"O78–H79": 0.96}, "stiff_vibrations_per_cm": [1629, 3778, 3882], "bonded_neighbours_Å": {"O78": "H79 0.96, H80 0.96", "H79": "O78 0.96"}, "hirshfeld_charges_e": {"O78": -0.31, "H79": 0.15}, "homo_lumo_gap_eV": {"r²SCAN+rVV10": 7.19, "HSE06-D3(BJ)": 7.95}}, {"state": "the adsorbed complex", "is": "a minimum off the path, the lowest that was found with the gas whole, which may lie at another site", "energy_eV": -0.47, "lengths_Å": {"O78–H79": 0.96, "H80–O76": 1.86, "O78–H75": 1.9}, "stiff_vibrations_per_cm": [1636, 2082, 3485, 3542, 3741, 3834], "bonded_neighbours_Å": {"H75": "O74 0.98", "O76": "H77 0.97, Ge72 1.81", "O78": "H79 0.96, H80 0.98", "H79": "O78 0.96", "H80": "O78 0.98"}, "hirshfeld_charges_e": {"H75": 0.1, "O76": -0.29, "O78": -0.26, "H79": 0.17, "H80": 0.11}, "gap_eV": {"r²SCAN+rVV10": 1.48, "HSE06-D3(BJ)": 1.81}, "dipole_e_Å": -0.03}, {"state": "the path's start", "is": "a minimum", "energy_eV": -0.33, "lengths_Å": {"Ge72–O78": 3.51, "Ge46–H79": 5.32, "O78–H79": 0.96, "Ge72–Ge46": 2.43}}, {"state": "the saddle", "is": "a saddle", "energy_eV": 1.16, "lengths_Å": {"Ge72–O78": 1.96, "Ge46–H79": 2.17, "O78–H79": 1.04, "Ge72–Ge46": 3.24}, "angles_deg": {"H79–O78–Ge72": 97, "Ge46–Ge72–O78": 68, "O78–H79–Ge46": 148, "Ge72–Ge46–H79": 46}, "stiff_vibrations_per_cm": [1426, 2173, 2503, 3670, 3674, 3791], "bonded_neighbours_Å": {"Ge46": "Ge40 2.46, Ge37 2.46, Ge39 2.46", "Ge72": "H73 1.51, O76 1.75, O74 1.76, O78 1.96", "O78": "H80 0.97, H79 1.04, Ge72 1.96", "H79": "O78 1.04"}, "hirshfeld_charges_e": {"Ge46": -0.1, "Ge72": 0.55, "O78": -0.15, "H79": 0.1}, "gap_eV": {"r²SCAN+rVV10": 1.45, "HSE06-D3(BJ)": 1.78}, "dipole_e_Å": 0.46}, {"state": "the path's end", "is": "a minimum", "energy_eV": 0.05, "lengths_Å": {"Ge72–O78": 1.77, "Ge46–H79": 1.55, "O78–H79": 2.72, "Ge72–Ge46": 4.25}, "stiff_vibrations_per_cm": [2040, 2197, 3772, 3792, 3801], "bonded_neighbours_Å": {"Ge46": "H79 1.55, Ge39 2.43, Ge40 2.44, Ge37 2.44", "Ge72": "H73 1.52, O74 1.76, O78 1.77, O76 1.78", "O78": "H80 0.96, Ge72 1.77", "H79": "Ge46 1.55"}, "hirshfeld_charges_e": {"Ge46": 0.05, "Ge72": 0.54, "O78": -0.32, "H79": -0.06}, "gap_eV": {"r²SCAN+rVV10": 1.48, "HSE06-D3(BJ)": 1.82}, "dipole_e_Å": -0.06}, {"state": "the surface after the step", "is": "a minimum", "lengths_Å": {"Ge46–H79": 1.54}, "stiff_vibrations_per_cm": [2037], "bonded_neighbours_Å": {"Ge46": "H79 1.54, Ge39 2.44, Ge40 2.44, Ge37 2.44", "H79": "Ge46 1.54"}, "hirshfeld_charges_e": {"Ge46": 0.05, "H79": -0.06}, "gap_eV": {"r²SCAN+rVV10": 1.49, "HSE06-D3(BJ)": 1.82}, "band_edges_from_the_vacuum_eV": {"r²SCAN+rVV10": {"highest_filled": -4.69, "lowest_empty": -3.2}, "HSE06-D3(BJ)": {"highest_filled": -4.87, "lowest_empty": -3.05}}, "dipole_e_Å": 0.0}, {"state": "the leaving gas", "is": "a molecule of GeH₄O₃", "lengths_Å": {"Ge72–O78": 1.77}, "stiff_vibrations_per_cm": [2209, 3800, 3805, 3813], "bonded_neighbours_Å": {"Ge72": "H73 1.51, O74 1.77, O78 1.77, O76 1.77", "O78": "H80 0.96, Ge72 1.77"}, "hirshfeld_charges_e": {"Ge72": 0.56, "O78": -0.33}, "homo_lumo_gap_eV": {"r²SCAN+rVV10": 6.86, "HSE06-D3(BJ)": 7.65}}]}, "structures": {"about": "Positions in Å of the reacting groups and the atoms that hold them, with the vacuum along +z. The minima and saddles are r²SCAN+rVV10's. The slab is periodic in its plane, so two bonded atoms may be printed a cell apart.", "the path's start": "Ge37 2.00 8.08 14.05; Ge39 4.00 4.59 14.10; Ge40 6.01 8.07 14.06; Ge46 4.00 6.92 14.83; Ge72 3.97 7.04 17.26; H73 2.73 6.57 18.02; O74 5.39 6.04 17.80; H75 5.76 6.44 18.60; O76 4.25 8.68 17.89; H77 4.87 9.18 17.34; O78 3.99 3.63 18.12; H79 4.51 2.82 18.18; H80 4.64 4.35 18.10", "the saddle": "Ge37 2.06 8.04 14.08; Ge39 4.00 4.69 14.05; Ge40 5.95 8.04 14.07; Ge46 4.01 6.92 15.09; Ge72 3.19 7.73 18.12; H73 1.83 7.78 17.45; O74 2.99 7.64 19.87; H75 3.53 8.31 20.30; O76 4.49 8.89 18.04; H77 4.79 9.10 17.14; O78 3.81 5.87 18.00; H79 4.12 5.91 17.01; H80 4.57 5.67 18.58", "the path's end": "Ge37 2.00 8.08 14.08; Ge39 4.00 4.61 14.04; Ge40 6.00 8.08 14.06; Ge46 4.01 6.91 14.82; Ge72 2.98 8.16 18.75; H73 1.72 8.08 17.90; O74 2.67 8.96 20.29; H75 3.35 9.62 20.45; O76 4.27 9.15 18.05; H77 4.83 8.64 17.45; O78 3.53 6.50 19.02; H79 4.04 6.86 16.36; H80 3.98 6.42 19.86"}, "run_times": ["relaxations with the learned potential PET-MAD and D3(BJ) (77 atoms): 61 s on 8 vCPUs (AMD EPYC).", "search for the step's paths with the learned potential PET-MAD and D3(BJ) (80 atoms): 2,352 s on 16 vCPUs (AMD EPYC).", "starts for a second search with the learned potential PET-MAD and D3(BJ) (80 atoms): 240 s on 8 vCPUs (AMD EPYC).", "searches for saddles and their ends with a learned potential, and not DFT (80 atoms): 135 s on one shared H100.", "single points on a second search's paths with the learned potential PET-MAD and D3(BJ) (80 atoms): 159 s on 4 vCPUs (AMD EPYC).", "search for the lowest product with the learned potential PET-MAD and D3(BJ) (80 atoms): 120 s on 16 vCPUs (AMD EPYC).", "first guesses at the step's saddles with the learned potential PET-MAD and D3(BJ) (80 atoms): 335 s on 16 vCPUs (AMD EPYC).", "relaxations with a learned potential, and not DFT (72 atoms): 11 s on one shared H100.", "checks of the proposed structures with the learned potential PET-MAD and D3(BJ) (80 atoms): 68 s on 8 vCPUs (AMD EPYC).", "single points of a molecule or a capped cluster in HSE06-D3(BJ), ωB97M-V, r²SCAN+rVV10, in a triple-zeta basis, in PySCF, 4 runs (19 to 22 atoms): 130 to 259 s each on 16 vCPUs (AMD EPYC, Intel Xeon).", "single points of a molecule or a capped cluster in HSE06-D3(BJ), ωB97M-V, r²SCAN+rVV10, in a triple-zeta basis, in PySCF, 3 runs (3 to 14 atoms): 12 to 66 s each on 8 vCPUs (AMD EPYC)."]}